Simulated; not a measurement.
{"formula": "HfZrO", "space_group": "P2_1/c", "property": "orbital make-up of the electronic states", "method": {"name": "r²SCAN, with Löwdin's projections of the states", "program": "our DFT code", "known_error": "In our tests on 61 crystals, our DFT code and VASP agreed within 0.05 eV on a centre and 1 point on a share nine times in ten, but another choice of orbitals often changes a share by 10 to 60% of itself, and typically moves a centre by 0.1 eV, or by 0.3 for an early metal's d and 0.7 for a metal's p."}, "notes": ["Our DFT code projects the states on free atoms' orbitals, made orthogonal by Löwdin's method, and our own script averages over energy, so counts and shares are approximate.", "A shell's centre is the mean energy of the middle 80% of its filled states, over all its element's atoms, and its marks are the means around their 10% and 90% points. Its count includes its share of the bonds, so a formally empty shell has one too.", "What a shell has below the lowest energy that is counted, as in the 2s bands of N, O and F, is left out, so its count can be short.", "Energies are from the Fermi level, and states are counted down to −12 eV. A shell may have gaps between its marks, so its centre is a mean and needn't be a level. Weight in a distant band can pull a mark far out, and the centre too.", "Densities of states are of both spins, and are converged to about 5%, except beside narrow peaks and in dips. Those at the Fermi level are averaged over about 0.1 eV, so beside a steep edge they take in its tail.", "The rest of the states lies in shells that aren't named, such as most elements' outer s, or in no orbital, as between the atoms. Most metals' empty p shells aren't projected on, so their neighbours' counts and shares take in part of that weight.", "These states are calculated without spin–orbit coupling, which would split Hf 5d."], "values": {"filled_shells": {"Hf 5d": {"electrons_per_atom": 2.8, "centre_eV": -2.19, "lower_mark_eV": -7.3, "upper_mark_eV": -0.5}, "Zr 4d": {"electrons_per_atom": 2.9, "centre_eV": -2.02, "lower_mark_eV": -7.1, "upper_mark_eV": -0.5}, "O 2p": {"electrons_per_atom": 4.8, "centre_eV": -7.18, "lower_mark_eV": -8.0, "upper_mark_eV": -5.8}}, "states_at_the_fermi_level_per_eV_per_atom": 0.28, "mean_states_per_eV_per_atom_in_ranges_from_the_fermi_level": {"−1.5 to 0 eV": 0.71, "−0.3 to 0 eV": 0.3, "0 to 0.3 eV": 0.28, "0 to 1.5 eV": 0.39}, "shares_at_the_fermi_level_percent": {"Zr 4d": 48, "Hf 5d": 40, "O 2p": 3, "the rest": 9}, "states_at_the_fermi_level_per_eV_per_atom_of_its_element": {"Hf 5d": 0.34, "Zr 4d": 0.4, "O 2p": 0.023}}, "structure": {"cell": {"a": 5.558, "b": 5.154, "c": 6.52, "beta": 90.32}, "sites": [["Hf", "4e", 0.0812, 0.2402, 0.375], ["Zr", "4e", 0.417, 0.7456, 0.8734], ["O", "4e", 0.2436, 0.0015, 0.1201]], "relaxed_in": "r²SCAN", "starting_structure": "a calculated one from the Alexandria database"}, "ground_state": {"method": "r²SCAN", "program": "our DFT code", "energy_above_hull_meV_per_atom": 23, "magnetic_order": "none"}, "notes_on_the_results": {"notes": ["Within 1.5 eV of the Fermi level the density of states, per eV and atom and averaged over about 0.1 eV, is highest (0.95) at −1.40 eV. It stays above half of that from −1.98 to −0.28 eV, which reaches beyond those 1.5 eV. Within 1.5 eV of the Fermi level it is lowest (0.27) at −0.05 eV."]}, "run_times": {"this_property": ["Our DFT code, r²SCAN single point with density of states (12 atoms, 294 k-points, 1,560-point k-mesh for the density of states): 47 s on 16 vCPUs (AMD EPYC)."]}}